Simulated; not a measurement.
{"material": "amorphous La₂Si₂O₇", "defect": "As in place of Si", "method": "These results are calculated by density functional theory, in the hybrid HSE06 unless a key names another functional. The film is modelled by 6 periodic cells, with no surface, which were chosen from 8 for a low energy, a wide gap and few dangling bonds. First the learned potential PET-MAD-S 1.6 quenched them from the melt at about 70 K/ps, with springs to keep hot anions from pairing. r²SCAN then aged each by keeping whichever of over 100 local disturbances lowered it, and r²SCAN+rVV10 relaxed it to zero stress. Plain r²SCAN then relaxed its atoms once more. Each site is a random Si atom of a cell. The film only relaxes about the defect, and isn't melted or annealed with it, so an impurity that was there during growth may be bonded otherwise. Our plane-wave PAW DFT code relaxed each charge at fixed volume and spin, first in r²SCAN (500 eV) from distorted starts and from the neighbouring charges' structures, and then in HSE06 (450 eV) from the best of those, at Γ. Spin–orbit coupling and zero-point motion are left out. Charged cells have Kumagai and Oba's correction, and vertical levels that of Gake et al., both in our own code, with the film's dielectric constants from perturbation theory in r²SCAN, at Γ in one to three of its cells.", "known_error": "In our tests, mostly on vacancies, H and main-group guests in oxides and nitrides, a site's thermodynamic level in HSE06 moved by 0.05 eV in VASP at the same structures (root mean square), by 0.2 in a cell four times as large, and by 0.2 with 60% more starts, which moved a mean of six sites by 0.1. Most hardly moved, and a few by 1 eV or more. Those starts moved HSE06's vertical levels by 0.4 eV, and formation energies in both HSE06 and r²SCAN by 0.2, apart from two sites in Si₃N₄. Where we compared them, HSE06's gaps of such cells lay from about 1.5 eV under measured ones (SiO₂ and AlN) to about 1 over (Nb₂O₅), so whether a level near an edge is in a real film's gap isn't settled.", "check_against_measurements": "In HSE06, eleven vertical levels in amorphous oxides were 0.9 eV from measured absorption, photoemission and detrapping energies (root mean square), which misses our bar of 0.6, though an absorption also has the attraction that these leave out. The error in a change was 1.2 eV, against 2.1 for predicting none. HSE06's thermodynamic levels in two silicate glasses failed against redox potentials in melts: under 80% of pairs were in order, and changes were worse than predicting none. A melt compensates each charge and these cells don't, and the errors follow the defect's charge, by about 1 eV for each unit.", "definitions": "A level is the Fermi level at which two relaxed charges are equal in energy, whatever barrier lies between them. A vertical level keeps the atoms of its first charge, and has no attraction between electron and hole. Each method's edges are its own highest filled and lowest empty levels of the same cell with nothing added. They can be tail states, and they and the film's own traps can lie on the miscoordinated atoms that a fast quench leaves. U is the level at which a charge gains an electron less that at which it loses one. It is given only at sites where every carrier is on or beside the defect, and the spin on the As changes in both steps with no bond between anions made or broken, so its mean needn't be the difference of the mean levels. A carrier counts as spread if under about half of it lies in a sphere of 15 atoms' volume. So small a cell can't hold a shallow, hydrogen-like state. A state with no unpaired electron is spin-restricted. Each method has its own state of each charge, which is the lowest that it found, except that one with a spread carrier has to be 0.7 eV lower to count, and one with a carrier trapped elsewhere 0.5 eV. Charges that weren't tried can be lower, as the film itself can trap further carriers. A bond is any contact within 0.45 Å of the covalent radii's sum that no third atom bridges at over 80°. Formation energies have the Fermi level at the method's own valence edge, and exchange atoms with black As and Si. They leave out what the glass itself gained, where undoing the defect shows a gain. If the As held all the change, its formal valence would be the charge plus 4.", "charges_tried": ["+1", "0", "−1"], "sites": 6, "levels": [{"charges": "+1/0", "above_valence_edge_in_hse06_ev": {"mean": 3.64, "standard_deviation": 0.43, "sites": 6}, "below_conduction_edge_in_hse06_ev": {"mean": 2.2, "standard_deviation": 0.32, "sites": 6}, "above_valence_edge_by_site_in_hse06_ev": [3.71, 3.89, 4.05, 3.6, 2.81, 3.75], "above_valence_edge_in_r2scan_ev": {"mean": 2.72, "standard_deviation": 0.34, "sites": 6}}, {"charges": "0/−1", "above_valence_edge_in_hse06_ev": {"mean": 2.08, "standard_deviation": 0.42, "sites": 6}, "below_conduction_edge_in_hse06_ev": {"mean": 3.76, "standard_deviation": 0.3, "sites": 6}, "above_valence_edge_by_site_in_hse06_ev": [2.72, 2.26, 1.69, 2.12, 1.56, 2.11], "above_valence_edge_in_r2scan_ev": {"mean": 1.28, "standard_deviation": 0.38, "sites": 6}}, {"charges": "+1/−1", "above_valence_edge_in_hse06_ev": {"mean": 2.86, "standard_deviation": 0.36, "sites": 6}, "below_conduction_edge_in_hse06_ev": {"mean": 2.98, "standard_deviation": 0.2, "sites": 6}, "above_valence_edge_by_site_in_hse06_ev": [3.22, 3.08, 2.87, 2.86, 2.18, 2.93], "above_valence_edge_in_r2scan_ev": {"mean": 2.0, "standard_deviation": 0.27, "sites": 6}}], "vertical_levels": [{"from_charge": "0", "to_charge": "+1", "above_valence_edge_in_hse06_ev": {"mean": 0.95, "standard_deviation": 0.51, "sites": 6}, "below_conduction_edge_in_hse06_ev": {"mean": 4.88, "standard_deviation": 0.39, "sites": 6}, "above_valence_edge_by_site_in_hse06_ev": [1.04, 1.08, 1.71, 0.73, 0.14, 1.01]}, {"from_charge": "0", "to_charge": "−1", "above_valence_edge_in_hse06_ev": {"mean": 4.48, "standard_deviation": 0.54, "sites": 6}, "below_conduction_edge_in_hse06_ev": {"mean": 1.36, "standard_deviation": 0.41, "sites": 6}, "above_valence_edge_by_site_in_hse06_ev": [4.59, 4.7, 5.17, 4.27, 3.56, 4.59]}, {"from_charge": "−1", "to_charge": "0", "above_valence_edge_in_hse06_ev": {"mean": 0.46, "standard_deviation": 0.39, "sites": 4}, "below_conduction_edge_in_hse06_ev": {"mean": 5.36, "standard_deviation": 0.16, "sites": 4}, "above_valence_edge_by_site_in_hse06_ev": [0.96, 0.41, null, 0.47, 0.01, null], "notes_on_hse06": ["At 2 of the 6 sites there is no value, as a carrier lay away from the defect, the orbital nearest the gap wasn't the defect's, the changed state wasn't found on it, or a calculation failed. The mean leaves such sites out."]}], "u_by_charge_in_hse06_ev": {"0": {"mean": -1.56, "standard_deviation": 0.46, "sites": 6}}, "states_in_hse06": [{"charge": "+1", "sites_where_it_is_the_lowest_of_the_charges_tried_somewhere_in_the_gap": 6, "sites_by_unpaired_electrons": {"0": 6}, "bonds_of_the_added_As": {"O": {"mean_number": 4.0, "mean_length_angstrom": 1.68}}, "formation_energy_in_r2scan_ev": {"mean": 3.34, "standard_deviation": 0.35, "sites": 6}}, {"charge": "0", "sites_by_where_its_carriers_lie": {"on or beside the defect": 6}, "sites_where_it_is_the_lowest_of_the_charges_tried_somewhere_in_the_gap": 0, "sites_by_unpaired_electrons": {"1": 6}, "sites_by_element_with_most_spin": {"As": 6}, "spin_on_the_added_As_where_the_state_has_unpaired_electrons": {"mean": 0.38, "standard_deviation": 0.02, "sites": 6}, "bonds_of_the_added_As": {"O": {"mean_number": 4.0, "mean_length_angstrom": 1.81}}, "formation_energy_in_r2scan_ev": {"mean": 6.06, "standard_deviation": 0.37, "sites": 6}}, {"charge": "−1", "sites_by_where_its_carriers_lie": {"on or beside the defect": 6}, "sites_where_it_is_the_lowest_of_the_charges_tried_somewhere_in_the_gap": 6, "sites_by_unpaired_electrons": {"0": 6}, "bonds_of_the_added_As": {"O": {"mean_number": 3.0, "mean_length_angstrom": 1.78}, "La": {"mean_number": 0.2, "mean_length_angstrom": 3.29}}, "formation_energy_in_r2scan_ev": {"mean": 7.34, "standard_deviation": 0.36, "sites": 6}}], "film": {"cells": 6, "atoms_in_a_cell": {"La": 20, "O": 70, "Si": 20}, "atoms_of_all_its_cells_by_number_of_bonds_in_r2scan": {"La": {"6": 12, "7": 42, "8": 59, "9": 7}, "O": {"2": 26, "3": 247, "4": 147}, "Si": {"4": 120}}, "density_in_r2scan_rvv10_g_per_cm3": 4.7, "static_dielectric_constant_in_r2scan": 13.55, "electronic_dielectric_constant_in_r2scan": 3.26, "gap_in_hse06_ev": 5.83, "gap_in_r2scan_ev": 4.61, "cells_found_to_trap_one_hole_stably_with_nothing_added_in_hse06": "6 of 6", "level_of_that_hole_above_valence_edge_in_hse06_ev": {"mean": 1.02, "standard_deviation": 0.19, "sites": 6}, "cells_found_to_trap_one_electron_stably_with_nothing_added_in_hse06": "6 of 6", "level_of_that_electron_above_valence_edge_in_hse06_ev": {"mean": 5.15, "standard_deviation": 0.28, "sites": 6}}, "run_times": ["a batch of r²SCAN relaxations in our DFT code, 124 runs (110 atoms): 13 to 648 s each on 16 vCPUs (AMD EPYC).", "a batch of HSE06 relaxations in our DFT code, 35 runs (110 atoms): 38 to 354 s each on 16 vCPUs (AMD EPYC, Intel Xeon).", "a batch of HSE06 single points in our DFT code, 6 runs (110 atoms): 145 to 194 s each on 16 vCPUs (AMD EPYC)."]}